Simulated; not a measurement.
{"what": "Decomposition of cyclo[C(CH2CH3)CH2CH2CHCHCH] in the gas", "formula": "C8H12", "about": "The first step by which one uncharged molecule falls into two, in the gas, which competes with atomic layer deposition. Routes of several steps, chains of radicals, reactions between molecules and those on surfaces weren't searched, and any of them can be far faster. The molecule is a precursor, a co-reactant or a possible by-product of a cycle that deposits a conductor, and may never have been made. Formulas show which atoms are joined, and no multiple bonds.", "method": {"program": "The DFT code, in Gaussian basis sets, with all electrons and scalar relativity (X2C), but for the values that are marked as in plane waves.", "search": "The learned potential OrbMol-v2 searched each species' shapes, conformers and spins. It also ranked the breaking of every bond outside a ring, and the usual eliminations, in which an atom or group moves through a ring of up to six to another that then leaves. It sought the saddles of up to six with low products. DFT followed the loss of each ligand from a metal, and what the potential found likeliest of the rest. Retro-ene steps, those that break two bonds of a ring, and most within one alkyl group weren't searched.", "structures": "The lowest few forms of each low spin, and the saddles, were relaxed in PBE0-D3(BJ), which also gave the harmonic vibrations. That used x2c-TZVPPall on C and H, and the energies' basis on other atoms.", "energies": "Single points on those structures, each with a search for lower electronic states, in x2c-TZVPPall (quadruple zeta from K on) with added diffuse functions, and with no counterpoise correction. Open shells are unrestricted, and so is a singlet where that lowers it. Each species has the spin that is lowest in ωB97M-V, which is the main method, and a saddle has the molecule's. ωB97M(2) is a double hybrid, which can fail badly for a partly filled d shell.", "CCSD(T)": "On restricted Hartree–Fock orbitals, in x2c-TZVPPall, plus MP2's change on going to x2c-QZVPPall with added diffuse functions. Hf to Hg instead have cc-pwCVTZ-PP and cc-pwCVQZ-PP, with core potentials. The valence is correlated, with any shells just under it. It isn't extrapolated to a complete basis.", "plane_waves": "Four functionals that are used on metals' surfaces are shown for comparison, and enter no rate. They are PAW single points on the same structures and spins, with 10 Å or more between periodic images, and cutoffs centred on 510 or 570 eV. RPBE has no dispersion, and optB88-vdW is close kin to rev-vdW-DF2, so their agreement shows little.", "thermal_terms": "An ideal gas of rigid rotors with unscaled harmonic vibrations, in one conformer. The entropy of modes under about 100 cm⁻¹ is damped by Grimme's formula. All the methods share these terms, and the spin–orbit shift.", "charges_and_bond_orders": "Intrinsic charges come from the DFT code's own form of intrinsic atomic orbitals, and bond orders are Wiberg–Mayer indices in similar orbitals.", "rates": "A channel with a saddle has transition-state theory's rate, with no tunnelling. One without is a rough ceiling, as no path was calculated: the equilibrium constant, times the rate at which its products would rejoin at every collision of hard spheres 5 Å across. That ceiling and kT/h cap every channel. A barrier to rejoining, a change of spin or the need to line up can make the real rate lower by powers of ten. Each is then slowed to 100 Pa of N2 by Lindemann and Hinshelwood's formula, with strong collisions and harmonic states. They're forward rates alone, and an error of 10 kJ/mol changes one 8-fold at 300 °C. The shared entropies' error can be tenfold too, and isn't in the spread."}, "check_against_measurements": "On 36 measured main-group bond enthalpies (nearly all to H, halogens or alkyls, and none of them to Ga or In), ωB97M-V is off by a mean of 10 kJ/mol (3.1%), and passes the marks that were set beforehand. Against 5 measured rates of silanes' and aluminium alkyls' eliminations at high pressure, the rates were off by a mean factor of 18.1 in ωB97M-V, 19.8 in PBE0-D3(BJ) and 86.0 in r²SCAN-D4. As free-energy barriers, in ωB97M-V, 8 differences between them of over 0.2 eV (0.68 on average) were 29% off, and 100% had the right sign. So ωB97M-V missed our pass mark (tenfold, with differences under 50% off and 85% right in sign). No transition metal's rate was checked, nor the slowing at low pressure.", "searched": {"starts_of_the_molecule": 24, "channels_ranked_by_the_learned_potential": 18, "saddles_sought": 3, "saddles_that_it_found": 3}, "doubts": ["A molecule with a ring or a multiple bond often falls apart fastest by a shift of hydrogen, a retro-ene step or its ring's opening, which the total lacks.", "Some of these results are doubtful; see the notes after them."], "channels": [{"reaction": "cyclo[C(CH2CH3)CH2CH2CHCHCH] → cyclo[C(CH2)CH2CH2CHCHCH] + CH3", "how": "a covalent bond breaks", "products_less_the_molecule": {"enthalpy_at_298_K_kJ_per_mol": {"ωB97M-V": 288.4, "PBE0-D3(BJ)": 273.5, "r²SCAN-D4": 242.9, "ωB97M(2)": 294.0, "CCSD(T)": 285.7}, "agreement": "They agree on its sign, and span 51 kJ/mol, or 18% of ωB97M-V's.", "the_same_in_plane_waves": {"rev-vdW-DF2": 270.9, "r²SCAN+rVV10": 244.7, "optB88-vdW": 263.0, "RPBE": 237.4}, "PBE0-D3(BJ)_entropy_at_298_K_and_1_bar_J_per_mol_K": 167}, "ceiling_on_the_forward_rate_at_300_°C": {"log10_per_s_in_100_Pa_of_N2": {"ωB97M-V": -7.4, "PBE0-D3(BJ)": -6.0, "r²SCAN-D4": -3.2, "ωB97M(2)": -7.9, "CCSD(T)": -7.1}, "in_ωB97M-V": {"at_high_pressure": {"log10_per_s": -7.4, "Arrhenius_energy_kJ_per_mol": 290, "log10_of_the_prefactor_per_s": 19.1}, "log10_of_the_share_of_10_Pa_of_this_reactant_that_this_step_alone_would_split_at_equilibrium": -6.7}}}, {"reaction": "cyclo[C(CH2CH3)CH2CH2CHCHCH] → cyclo[C(CH2CH3)CH2CHCHCHCH] + H", "how": "a covalent bond breaks", "products_less_the_molecule": {"enthalpy_at_298_K_kJ_per_mol": {"ωB97M-V": 312.9, "PBE0-D3(BJ)": 294.4, "r²SCAN-D4": 285.3, "ωB97M(2)": 317.3, "CCSD(T)": 318.0}, "agreement": "They agree on its sign, and span 33 kJ/mol, or 10% of ωB97M-V's.", "the_same_in_plane_waves": {"rev-vdW-DF2": 302.3, "r²SCAN+rVV10": 285.7, "optB88-vdW": 299.2, "RPBE": 280.3}, "PBE0-D3(BJ)_entropy_at_298_K_and_1_bar_J_per_mol_K": 113}, "ceiling_on_the_forward_rate_at_300_°C": {"log10_per_s_in_100_Pa_of_N2": {"ωB97M-V": -11.9, "PBE0-D3(BJ)": -10.2, "r²SCAN-D4": -9.4, "ωB97M(2)": -12.3, "CCSD(T)": -12.4}, "in_ωB97M-V": {"at_high_pressure": {"log10_per_s": -11.9, "Arrhenius_energy_kJ_per_mol": 315, "log10_of_the_prefactor_per_s": 16.8}, "log10_of_the_share_of_10_Pa_of_this_reactant_that_this_step_alone_would_split_at_equilibrium": -9.2}}}, {"reaction": "cyclo[C(CH2CH3)CH2CH2CHCHCH] → cyclo[C(CHCH3)CH2CHCHCHCH] + H2", "how": "an elimination", "products_less_the_molecule": {"enthalpy_at_298_K_kJ_per_mol": {"ωB97M-V": 110.5, "PBE0-D3(BJ)": 113.0, "r²SCAN-D4": 97.7, "ωB97M(2)": 110.9, "CCSD(T)": 104.8}, "agreement": "They agree on its sign, and span 15 kJ/mol, or 14% of ωB97M-V's.", "the_same_in_plane_waves": {"rev-vdW-DF2": 84.5, "r²SCAN+rVV10": 99.0, "optB88-vdW": 80.9, "RPBE": 75.3}, "PBE0-D3(BJ)_entropy_at_298_K_and_1_bar_J_per_mol_K": 123}, "saddle": "The learned potential found a saddle, but neither PBE0-D3(BJ) nor ωB97M-V gave one from it that joins these. It has no rate."}], "these_channels_together": {"conditions": "10 Pa of the vapour in 100 Pa of N2. In ωB97M-V at 300 °C the fastest is cyclo[C(CH2CH3)CH2CH2CHCHCH] → cyclo[C(CH2)CH2CH2CHCHCH] + CH3, which has only a ceiling. It's for single molecules, with no oligomer counted.", "fastest_of_them_at_300_°C": "the same in every method", "log10_of_the_ceiling_on_the_forward_rate_per_s": {"100 °C": {"ωB97M-V": -21.5, "PBE0-D3(BJ)": -19.4, "r²SCAN-D4": -15.2, "ωB97M(2)": -22.3, "CCSD(T)": -21.2}, "200 °C": {"ωB97M-V": -13.0, "PBE0-D3(BJ)": -11.3, "r²SCAN-D4": -7.9, "ωB97M(2)": -13.6, "CCSD(T)": -12.7}, "300 °C": {"ωB97M-V": -7.4, "PBE0-D3(BJ)": -6.0, "r²SCAN-D4": -3.2, "ωB97M(2)": -7.9, "CCSD(T)": -7.1}, "400 °C": {"ωB97M-V": -3.4, "PBE0-D3(BJ)": -2.3, "r²SCAN-D4": 0.1, "ωB97M(2)": -3.9, "CCSD(T)": -3.2}}, "spread_across_methods_in_powers_of_ten": {"100 °C": 7.2, "200 °C": 5.6, "300 °C": 4.7, "400 °C": 4.0}, "°C_at_which_the_ceiling_on_the_forward_rate_reaches_0.01_per_s": {"ωB97M-V": 445, "PBE0-D3(BJ)": 410, "r²SCAN-D4": 335, "ωB97M(2)": 460, "CCSD(T)": 440}, "°C_at_which_cyclo[C(CH2CH3)CH2CH2CHCHCH] → cyclo[C(CH2)CH2CH2CHCHCH] + CH3_alone_would_split_1%_of_10_Pa_of_its_reactant_at_equilibrium": {"ωB97M-V": 610, "PBE0-D3(BJ)": 565, "r²SCAN-D4": 475, "ωB97M(2)": 625, "CCSD(T)": 600}}, "species": [{"species": "cyclo[C(CH2CH3)CH2CH2CHCHCH]", "spin_in_ωB97M-V": "singlet", "in_PBE0-D3(BJ)": {"bond_lengths_Å": {"C–H": [1.08, 1.09, 1.1], "C–C": [1.33, 1.34, 1.46, 1.49, 1.5, 1.51, 1.52]}, "dipole_moment_D": 0.8, "highest_filled_level_eV": -5.9, "orbital_gap_eV": 5.34, "zero_point_energy_kJ_per_mol": 470.5, "entropy_at_298_K_J_per_mol_K": 365, "atoms_Å": "C 0.000 0.000 0.000; H -0.284 -0.755 0.736; H -0.474 0.941 0.287; H 1.080 0.139 0.063; C -0.405 -0.416 -1.400; H -0.058 0.334 -2.123; H 0.126 -1.335 -1.682; C -1.864 -0.642 -1.627; C -2.814 -0.489 -0.697; H -2.557 -0.166 0.305; C -4.209 -0.783 -0.991; H -4.906 -0.865 -0.165; C -4.632 -0.918 -2.250; H -5.679 -1.097 -2.469; C -3.667 -0.737 -3.380; H -3.992 -1.288 -4.265; H -3.660 0.325 -3.666; C -2.263 -1.167 -2.980; H -2.210 -2.265 -2.944; H -1.541 -0.853 -3.737"}}, {"species": "cyclo[C(CH2)CH2CH2CHCHCH]", "spin_in_ωB97M-V": "doublet", "in_PBE0-D3(BJ)": {"bond_lengths_Å": {"C–H": [1.08, 1.09, 1.1], "C–C": [1.35, 1.36, 1.4, 1.42, 1.49, 1.51, 1.52]}, "atoms_Å": "C 0.000 0.000 0.000; H -0.784 0.720 -0.196; H -0.017 -0.925 -0.564; C 0.968 0.242 0.914; C 2.008 -0.688 1.180; H 2.083 -1.577 0.564; C 2.930 -0.478 2.219; H 3.773 -1.153 2.314; C 2.754 0.511 3.143; H 3.452 0.623 3.964; C 1.543 1.381 3.089; H 1.746 2.357 3.534; H 0.754 0.926 3.706; C 1.045 1.550 1.659; H 1.753 2.192 1.122; H 0.079 2.056 1.640"}}, {"species": "CH3", "spin_in_ωB97M-V": "doublet", "in_PBE0-D3(BJ)": {"bond_lengths_Å": {"C–H": [1.08]}, "atoms_Å": "C 0.000 0.000 0.000; H 0.208 0.568 0.894; H -0.318 -1.029 0.076; H 0.110 0.460 -0.970"}}, {"species": "cyclo[C(CH2CH3)CH2CHCHCHCH]", "spin_in_ωB97M-V": "doublet", "in_PBE0-D3(BJ)": {"bond_lengths_Å": {"C–H": [1.08, 1.09, 1.1], "C–C": [1.36, 1.41, 1.49, 1.5, 1.52]}, "atoms_Å": "C 0.000 0.000 0.000; H -0.568 -0.785 -0.503; H -0.684 0.536 0.660; H 0.344 0.701 -0.762; C 1.177 -0.571 0.767; H 1.873 -1.052 0.066; H 1.758 0.248 1.210; C 0.854 -1.551 1.847; C -0.407 -1.945 2.169; H -1.248 -1.536 1.620; C -0.665 -2.874 3.199; H -1.683 -3.162 3.423; C 0.405 -3.425 3.931; H 0.197 -4.138 4.720; C 1.689 -3.076 3.662; H 2.504 -3.506 4.232; C 2.030 -2.102 2.590; H 2.732 -2.561 1.872; H 2.619 -1.267 3.010"}}, {"species": "H", "spin_in_ωB97M-V": "doublet"}, {"species": "cyclo[C(CHCH3)CH2CHCHCHCH]", "spin_in_ωB97M-V": "singlet", "in_PBE0-D3(BJ)": {"bond_lengths_Å": {"C–H": [1.08, 1.09, 1.1], "C–C": [1.33, 1.34, 1.45, 1.49, 1.51]}, "atoms_Å": "C 0.000 0.000 0.000; H -0.654 -0.613 0.631; H 0.967 -0.498 -0.059; H -0.445 -0.015 -1.002; C 0.121 1.388 0.524; H 1.111 1.755 0.779; C -0.924 2.214 0.698; C -0.737 3.553 1.211; H 0.277 3.858 1.448; C -1.763 4.398 1.395; H -1.586 5.394 1.783; C -3.123 4.001 1.083; H -3.925 4.712 1.245; C -3.392 2.785 0.604; H -4.412 2.500 0.373; C -2.327 1.768 0.362; H -2.369 1.445 -0.688; H -2.567 0.854 0.925"}}, {"species": "H2", "spin_in_ωB97M-V": "singlet", "in_PBE0-D3(BJ)": {"bond_lengths_Å": {"H–H": [0.74]}, "atoms_Å": "H 0.000 0.000 0.000; H -0.017 0.678 -0.309"}}], "relaxed_again_in_plane_waves": {"method": "From the same search, relaxed in rev-vdW-DF2 with the spin held, and with vibrations by finite differences. Its entropy is harmonic, at 1 bar, with softer modes raised to 50 cm⁻¹.", "species": [{"species": "cyclo[C(CH2CH3)CH2CH2CHCHCH]", "in_rev-vdW-DF2": {"spin": "singlet", "entropy_at_298_K_J_per_mol_K": 367, "wavenumbers_cm⁻¹_(imaginary_as_negative)": "79 108 198 227 266 342 427 473 512 548 676 726 742 775 858 871 933 944 960 981 996 1041 1046 1069 1140 1143 1166 1225 1234 1292 1306 1312 1353 1358 1384 1411 1420 1428 1448 1455 1586 1649 2855 2870 2901 2944 2964 2971 2975 3011 3015 3054 3068 3088"}}]}, "notes_on_the_results": {"doubts": ["The total lacks cyclo[C(CH2CH3)CH2CH2CHCHCH] → cyclo[C(CHCH3)CH2CHCHCHCH] + H2, which has no rate but may be faster."]}, "run_times": ["search over shapes, conformers and spins, with the learned potential OrbMol-v2, 6 runs (2 to 20 atoms): 13 to 53 s each on 4 vCPUs (AMD EPYC, Intel Xeon).", "rev-vdW-DF2 relaxations and vibrations in plane waves, in the DFT code (20 atoms): 1,511 s on 8 vCPUs (AMD EPYC).", "single points in four functionals in plane waves, in the DFT code, 8 runs (1 to 20 atoms): 44 to 270 s each on 8 vCPUs (AMD EPYC).", "PBE0-D3(BJ) relaxations and vibrations, in the DFT code, 4 runs (16 to 20 atoms): 63 to 90 s each on 8 vCPUs (AMD EPYC).", "single points in four functionals, with PBE0's charges and bond orders, in the DFT code, 4 runs (16 to 20 atoms): 62 to 89 s each on 8 vCPUs (AMD EPYC).", "survey of the ways to fall apart, with the learned potential OrbMol-v2 (20 atoms): 59 s on 4 vCPUs (AMD EPYC).", "CCSD(T) in a triple-zeta basis, and MP2 in a quadruple-zeta one, in the DFT code, 3 runs (16 to 20 atoms): 192 to 512 s each on 16 vCPUs (AMD EPYC).", "PBE0-D3(BJ) relaxations and vibrations, in the DFT code, 3 runs (1 to 4 atoms): 3 to 8 s each on 4 vCPUs (AMD EPYC).", "single points in four functionals, with PBE0's charges and bond orders, in the DFT code, 3 runs (1 to 4 atoms): 4 to 8 s each on 4 vCPUs (AMD EPYC).", "CCSD(T) in a triple-zeta basis, and MP2 in a quadruple-zeta one, in the DFT code, 3 runs (1 to 4 atoms): 2 to 4 s each on 4 vCPUs (AMD EPYC).", "CCSD(T) in a triple-zeta basis, and MP2 in a quadruple-zeta one, in the DFT code, in which at least one calculation stopped for want of memory (19 atoms): 95 s on 16 vCPUs (AMD EPYC).", "CCSD(T) in a triple-zeta basis, and MP2 in a quadruple-zeta one, in the DFT code (19 atoms): 870 s on 32 vCPUs (AMD EPYC).", "search for a saddle point, with the learned potential OrbMol-v2, 3 runs (20 atoms): 366 to 393 s each on 4 vCPUs (AMD EPYC).", "PBE0-D3(BJ) saddle search and vibrations, in the DFT code (20 atoms): 99 s on 8 vCPUs (AMD EPYC).", "ωB97M-V saddle search, relaxations and vibrations, in the DFT code (20 atoms): 145 s on 16 vCPUs (AMD EPYC)."]}